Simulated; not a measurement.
{"formula": "ZrCoRuSi2", "space_group": "I-4m2", "property": "optical response and colour of a metal", "method": {"name": "r²SCAN", "program": "dft", "known_error": "In our tests on 21 metals, its reflectance near 633 nm missed the measured one by 4 percentage points in the median, but by 19 to 28 in copper, TiN and AuAl₂, and in an earlier test by 38 in VN."}, "notes": ["The spectrum is that of independent particles, without local fields or spin–orbit coupling. The free electrons' damping isn't calculated, but taken as 0.1 eV. The transitions between bands are smeared by 0.1 eV, and their lifetimes, which would smooth peaks and dips, are left out.", "A reflectance is a flat surface's at normal incidence, and the colour is that of its mirror reflection in daylight. They and ε are means over polarisations. The film is free-standing and has that mean ε, and the sunlight is AM1.5G. The sphere is far smaller than the wavelength, and a value for a range is a mean over photon energy. The dip is the lowest clear local minimum from 390 to 750 nm, and its place is only rough.", "The lowest plasmon is taken as the first energy at which ε₁ rises through zero with an ε₂ under 2, or under 5 if that zero is sharp. The strongest peak of energy loss can lie far higher. Over 8 eV ε₁ often grazes zero, so the plasmon can be many eV wide, and another zero could have counted. Its energy hasn't been tested against measurement.", "The remaining notes are on the crystal's structure and ground state.", "r²SCAN puts the magnetic metals Cr, Fe and Co too low in energy beside many of their compounds, so one that has been made can seem unstable, most of all where that element is among its competing phases."], "values": {"unscreened_plasma_energy_of_free_electrons_eV": 4.46, "least_unscreened_plasma_energy_over_polarisations_eV": 3.83, "polarisation_of_plasmon_and_onset": "along c", "lowest_plasmon_eV": 19.84, "interband_onset_eV": null, "reflectance_percent": {"450 nm": 44, "550 nm": 47, "633 nm": 52, "650 nm": 53}, "permittivity_at_633_nm": {"ε1": -0.82, "ε2": 17}, "dip_in_reflectance": {"wavelength_nm": 390, "reflectance_percent": 40}, "interband_ε2": {"0.5 eV": 48, "0.75 eV": 33, "1 eV": 20, "1.25 eV": 23, "1.5 eV": 21, "2 eV": 16, "3 eV": 12, "5 eV": 10}, "plasmonic_quality_−ε1/ε2_at_633_nm": 0.05, "colour_CIELAB": {"L*": 74, "a*": 1, "b*": 3, "C*": 4}, "sunlight_absorbed_by_an_opaque_piece_percent": 45, "daylight_through_a_10_nm_film_percent": 29, "width_of_hyperbolic_range_eV": 0.0, "absorption_of_a_small_sphere_in_water_um2_per_um3": {"400 to 700 nm": 16, "700 to 1350 nm": 5.7}, "mean_interband_ε2_from_800_to_2500_nm": 27}, "structure": {"cell": {"a": 3.885, "c": 9.571}, "sites": [["Zr", "2a", 0, 0, 0], ["Co", "2c", 0, 0.5, 0.25], ["Ru", "2d", 0, 0.5, 0.75], ["Si", "4e", 0, 0, 0.3768]], "relaxed_in": "r²SCAN", "starting_structure": "a calculated one from the Alexandria database"}, "ground_state": {"method": "r²SCAN", "program": "dft", "energy_above_hull_meV_per_atom": 32, "magnetic_order": "none"}, "notes_on_the_results": {"notes": ["The free electrons' plasma energy is 4.46 eV (3.8 across c and 5.5 along c). The plasmon is given for light polarised along c, where the crystal conducts best. That polarisation's ε₁ first rises through zero at 1.96 eV, but with an ε₂ of 12 that is too damped to count as a plasmon. The lowest zero that is sharp, or has little loss, is the plasmon at 19.84 eV.", "Up to 8 eV, the mean ε₂ of the transitions between bands has a local peak of 10 at 4.9 eV. For light polarised along c, the ε₂ of the transitions between bands is already over 1 at 0.3 eV, the lowest energy that is looked at, so no onset is given. A clear window, in which it stays under 1 just above the plasmon, is looked for only where the plasmon lies under 5 eV.", "At 633 nm, by axis, ε is −1.2 + 20i across c and 0.01 + 12i along c. Depending on the polarisation, it reflects 55% across c and 45% along c, a contrast of 10 points.", "The absorption of a small sphere of it in water has no strong, clear peak between 0.5 and 5 eV, but rises to 41 μm² per μm³ by 5 eV. The sphere's plasmon needs ε₁ near −3.5 and a small ε₂.", "From 0.86 eV to 1.87 eV, ε₁ is negative for one polarisation and positive for another, and that is the widest of several such stretches. But to count as hyperbolic it has to be larger in size than ε₂ in both, and no such range is 0.05 eV wide. Within that stretch it comes nearest at 1.09 eV, where ε is 11 + 23i across c and −24 + 21i along c."]}, "run_times": {"this_property": ["r²SCAN single point with independent-particle optics (5 atoms, 864 k-points, 65 bands, k·p interpolation between the k-points): 32 s on 4 vCPUs (AMD EPYC)."]}}